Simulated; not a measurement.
{"formula": "AgBiOS", "space_group": "P4/nmm", "property": "Seebeck coefficient against doping and temperature", "of": {"carriers": "holes"}, "method": {"name": "Boltzmann equation at a constant relaxation time, on HSE06's bands with spin–orbit coupling, as our own script fitted them to its levels and r²SCAN's", "program": "The DFT code and BoltzTraP2 26.3.1", "known_error": "In our tests on 16 doped crystals with gaps under 1 eV in r²SCAN, it missed 66 measured coefficients by 20 μV/K in the median, and nine in ten by under 70. Our checks add no k-points between the lines that a note describes, so a value can occasionally be off by several times what they show, above all where many bands cross near an edge, as in a supercell."}, "notes": ["Each mass is that of one parabolic band with as many holes and the same conductivity or Seebeck coefficient.", "The values without an axis are for grains of all orientations side by side.", "While one sign of carrier conducts, the coefficient depends on how the relaxation time changes with energy, and not on its length. The second set of values has scattering in proportion to the density of states, which in doped crystals missed measurements by more, nearly always falling short, and sometimes had the wrong sign.", "The highest power factor is sought among the dopings of 10¹⁷ to 10²¹ per cm³ that give the coefficient the carriers' own sign, and leave the Fermi level within 0.5 eV of the gap.", "Doping only moves the Fermi level in the static crystal's bands, which is crude at 10²¹ per cm³. Phonon drag and polarons are left out, and whether the crystal can be so doped or so heated isn't calculated.", "The remaining notes are on the crystal's structure and ground state.", "r²SCAN puts Cu's and Ag's filled d levels too high, so such a compound's gap is typically 0.6 to 1.1 eV too narrow, and can close.", "With spin–orbit coupling a gap in r²SCAN is usually too narrow, so it needn't be nearer the real one than the gap without."], "caution": "Some of these results are doubtful; see the notes after them.", "structure": {"origin_choice": 2, "cell": {"a": 3.941, "c": 9.201}, "sites": [["Ag", "2a", 0.75, 0.25, 0], ["Bi", "2c", 0.25, 0.25, 0.3648], ["O", "2b", 0.75, 0.25, 0.5], ["S", "2c", 0.25, 0.25, 0.8015]], "relaxed_in": "r²SCAN", "starting_structure": "a calculated one, made by putting other elements into a structure from the Materials Project or the Crystallography Open Database and relaxing it with the learned potential PET-OMat"}, "values": {"net_doping_per_cm3": [1e+18, 1e+19, 1e+20, 1e+21], "seebeck_coefficient_microvolt_per_K": {"300 K": [572, 375, 189, 65], "600 K": [674, 476, 283, 120], "900 K": [708, 536, 340, 160]}, "seebeck_coefficient_with_scattering_by_density_of_states_microvolt_per_K": {"300 K": [518, 321, 136, 7], "600 K": [605, 407, 213, 50], "900 K": [322, 460, 269, 95]}, "seebeck_coefficient_by_axis_microvolt_per_K": {"a": {"300 K": [574, 377, 191, 71], "600 K": [680, 482, 289, 126], "900 K": [715, 542, 346, 165]}, "c": {"300 K": [562, 365, 176, 23], "600 K": [638, 440, 244, 60], "900 K": [647, 487, 291, 105]}}, "conductivity_over_relaxation_time_1e18_per_ohm_m_s": {"300 K": [0.05, 0.49, 4.7, 35], "600 K": [0.04, 0.4, 3.8, 30], "900 K": [0.032, 0.32, 3.1, 26]}, "conductivity_over_relaxation_time_by_axis_1e18_per_ohm_m_s": {"a": {"300 K": [0.062, 0.62, 6.0, 46], "600 K": [0.051, 0.51, 5.0, 41], "900 K": [0.043, 0.42, 4.1, 36]}, "c": {"300 K": [0.025, 0.25, 2.3, 12], "600 K": [0.017, 0.17, 1.6, 9.2], "900 K": [0.011, 0.11, 1.0, 7.0]}}, "undoped_seebeck_coefficient_microvolt_per_K": {"600 K": -306, "900 K": -235}, "undoped_seebeck_coefficient_with_scattering_by_density_of_states_microvolt_per_K": {"600 K": -906, "900 K": -605}, "undoped_seebeck_coefficient_by_axis_microvolt_per_K": {"a": {"600 K": -264, "900 K": -213}, "c": {"600 K": -485, "900 K": -349}}, "undoped_conductivity_over_relaxation_time_1e18_per_ohm_m_s": {"600 K": 0.00013, "900 K": 0.0089}, "undoped_conductivity_over_relaxation_time_by_axis_1e18_per_ohm_m_s": {"a": {"600 K": 0.00016, "900 K": 0.011}, "c": {"600 K": 7.5e-05, "900 K": 0.0043}}, "undoped_carriers_of_each_sign_per_cm3": {"600 K": 1000000000000000.0, "900 K": 8.1e+16}, "fermi_level_below_the_valence_band_top_eV": {"300 K": [-0.11, -0.05, 0.02, 0.16], "600 K": [-0.28, -0.16, -0.04, 0.13], "900 K": [-0.48, -0.3, -0.12, 0.09]}, "conductivity_mass_in_electron_masses": {"300 K": [0.57, 0.57, 0.59, 0.81], "600 K": [0.71, 0.71, 0.73, 0.93], "900 K": [0.89, 0.89, 0.91, 1.1]}, "seebeck_mass_in_electron_masses": {"300 K": [1.8, 1.8, 1.9, 2.2], "600 K": [2.0, 2.0, 2.1, 2.2], "900 K": [2.2, 2.2, 2.2, 2.2]}, "highest_power_factor_over_relaxation_time_1e10_W_per_m_K2_s": {"300 K": 18, "600 K": 45, "900 K": 67}, "doping_at_that_power_factor_per_cm3": {"300 K": 2e+20, "600 K": 6e+20, "900 K": 9e+20}, "seebeck_coefficient_at_that_power_factor_microvolt_per_K": {"300 K": 138, "600 K": 150, "900 K": 165}, "gap_of_these_bands_eV": 1.12}, "ground_state": {"method": "r²SCAN", "program": "dft", "energy_above_hull_meV_per_atom": 11, "magnetic_order": "none"}, "notes_on_the_results": {"notes": ["The bands are r²SCAN's, corrected by a fit to HSE06's own levels at 42 k-points. Near the edges the fit misses a point that is left out of it by about 3 meV, on average.", "The bands have a gap of 1.12 eV, against a gap of 0.69 eV in r²SCAN with spin–orbit coupling.", "Within 0.3 eV of their top, the valence bands have maxima at a point near k = (0.19, 0.19, 0) (4 valleys). Here k is in the reciprocal axes of the conventional cell. Valleys with a barrier of under 15 meV between them count as one. Where two bands cross, the interpolation can make the crossing look like a valley.", "The sums count the calculated bands' states within 1.2 eV of the band edges, with BoltzTraP2's limit on the Fermi function's argument (fd._FD_XMAX) set to 60. For the second set, our script finds the mean squared velocity at each energy in bins of 0.005 meV, on up to eight randomly shifted k-meshes.", "BoltzTraP2 interpolated the bands from 928 k-points that symmetry leaves distinct, and misses further points near the edges by about 1 meV. The crystal's lattice planes lie up to 9.2 Å apart, so each k-point near a band edge was put on a line of 16 across the zone, at right angles to those planes. As a check, the sums were repeated with lines of half as many, and with a Fourier series that is smoother from one line to the next, each time with other random shifts. That changes the given tables of Seebeck coefficients and conductivities by 1% or less, with a coefficient's size taken as at least 86 μV/K and at most 500.", "The undoped crystal's own electrons and holes change the coefficient by 10 μV/K or more up to 10¹⁸ per cm³ at 900 K, and the second set's often at heavier doping and lower temperature too. Those values hang on the gap, and on giving electrons and holes the same relaxation time.", "The undoped values hang on the gap, and the coefficient above all on the assumption that electrons and holes have the same relaxation time. At 600 and 900 K they hold only for a perfect crystal, since a real one's defects can outnumber so few carriers. At 300 K so few carriers cross the gap that they aren't given.", "The remaining notes are on the crystal's structure and ground state.", "The crystal lies 11 meV per atom above another structure of this formula, one from our own calculations in space group Pcca."]}, "run_times": {"this_property": ["r²SCAN+SOC single point with band energies, 3 runs (8 atoms, 128 k-points): from 11 s (bands at 40 k-points) to 18 s (bands at 139 k-points) on 16 vCPUs (AMD EPYC), summing to 46 s.", "r²SCAN+SOC single point with band energies, 2 runs (8 atoms, 128 k-points): 24 s (bands at 10 k-points) and 29 s (bands at 8 k-points) on 4 vCPUs (Intel Xeon).", "Gaussian-process model of a hybrid's correction to the bands, 3 runs: 1 s each on 4 vCPUs (Intel Xeon), summing to 3 s.", "HSE06+SOC single point with band energies, 2 runs (8 atoms, 36 k-points, light settings): 48 s (bands at 14 k-points) and 50 s (bands at 18 k-points) on 16 vCPUs (AMD EPYC).", "r²SCAN+SOC single point with band energies, 5 runs (8 atoms, 128 k-points, bands at 135 k-points): 23 to 76 s each on 16 vCPUs (Intel Xeon), summing to 4.7 min.", "BoltzTraP2, band interpolation and Boltzmann transport, 3 runs (8 atoms, 6 bands): from 12 s (492 irreducible k-points) to 16 s (928 irreducible k-points) on 4 vCPUs (AMD EPYC), summing to 41 s.", "BoltzTraP2, band interpolation and search for valleys (8 atoms, 6 bands, 259 irreducible k-points): 3 s on 4 vCPUs (AMD EPYC).", "Together these used 2.0 vCPU-hours."]}}